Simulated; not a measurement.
{"fragment": "O3", "formula": "O3", "covered_by": "C2H5*, 3 in the cell, or 2.9 a nm²", "face": "Ru(0001)", "about": "Part of a network of reactions for the thermal atomic layer deposition of Ru on itself. The slab was cut from the crystal at rev-vdW-DF2's lattice (a = 2.711, c = 4.276 Å), and is 6.4 Å thick, with its lowest 50% of atoms held. In rev-vdW-DF2's tests of this slab with Cl, CO and an adatom, a finer k-mesh than the energies' moved an energy of adsorption by up to 0.01 eV (0.5%), a wider cell (where the site was the same) by 0.01 eV (0.6%), and more held layers by 0.07 eV (3.3%), where the percentages are of those energies' mean size.", "method": "Plane-wave PAW DFT in our DFT code. rev-vdW-DF2 made the structures and vibrations, from starts that learned potentials proposed, and r²SCAN+rVV10, optB88-vdW and RPBE are single points on those structures. optB88-vdW is close kin to rev-vdW-DF2, so their agreement shows little. RPBE has no dispersion, so it binds large fragments too weakly, to the slab and to each other. A star marks what is adsorbed. Energies are electronic, with no zero-point energy unless they say so. PET-MAD ran with D3 dispersion. The slab is Ru64, with its lowest 32 atoms held, in a cell of 1.02 nm² by 25 Å, with a dipole correction. Its k-mesh is 2×2 shifted for structures and 3×3 shifted for energies, which are extrapolated from a Gaussian smearing of 0.2 eV. Each energy had a search for lower electronic states. rev-vdW-DF2's also tested for a magnet, and the other methods have spin only where it found one. In a bond or a structure the slab's atoms are marked (s) and the layer's (l), and z is from the slab's highest atom under the layer alone. Atoms count as bonded within 1.22 times the sum of their covalent radii plus 0.1 Å, and hollows of different stacking aren't told apart. The layer's copies are spectators, and whatever the equation names is added to them. Every structure has that same count, which stay whole on the slab but are arranged anew, and its energy is taken against the layer alone, as its own search arranged it, which needn't be the lowest way. What is added can squeeze the spectators into the rest of a small cell, which can cost more than on a wide face at this coverage. Only a metal atom that is added, bare or in a complex, may bond to spectators, and not if one of its ligands is their like. Any other bond to one counts as another species, and so as another step. Whether such a layer would form, or last at a process's temperature, isn't tested here.", "the_layer_alone_in_rev-vdW-DF2": {"copies_by_their_bonds": {"C to 3 Ru; H to 1 Ru (×2)": 3}}, "known_errors": ["Against 9 binding energies of H, O and small molecules on Ru, Rh and Ir, derived from measurements, the mean absolute error was 0.33 eV (29% of the mean size) in rev-vdW-DF2, 0.49 (43%) in r²SCAN+rVV10, 0.33 (29%) in optB88-vdW and 0.29 (25%) in RPBE. In rev-vdW-DF2, all of them were too strong. RPBE's error is mostly that of NH₃ and two alkanes, which it binds too weakly or not at all. In rev-vdW-DF2, 7 differences between them of over 0.2 eV (0.61 on average) were 25% off, and 100% had the right sign. So rev-vdW-DF2 missed our pass mark (0.2 eV and 25%, with differences under 50% off and 85% right in sign). Trends between faces are barely tested. No measured case had a halogen, a precursor or a large ligand, or was on Mo or a compound.", "That check is of clean faces. Among spectators only two values were checked, water's binding among O on Ru and CO's barrier to burning among O on Rh (with 0.44 of a layer, against the measured 0.5), and the mean absolute error was 0.18 eV (20% of the mean size) in rev-vdW-DF2, 0.33 (37%) in r²SCAN+rVV10, 0.18 (21%) in optB88-vdW and 0.27 (30%) in RPBE. These are too few for a pass.", "A lower arrangement may exist. A fragment that is no step's reactant has seldom had such a start.", "Of 161 random states and tops on covered faces, a search twice as long from another seed found one lower by over 0.1 eV for 29 (18%), by 1.12 eV at most, and only a higher one for 25. It found one for 1 of the 2 that had none.", "In 14 random cases with no spin in the narrower cells, VASP's r²SCAN+rVV10 gave the saddles' heights over their two ends within 0.008 eV of this program's on average (1.0% of their mean size), and 0.04 eV at worst."], "search": "The learned potential PET-MAD relaxed 56 starts, and then 32 changes to the lowest. The starts brought the free molecule down onto the layer or into a hole in it, so a lower form may lie behind a barrier. Some were set aside, as it broke up (50 starts). Another learned potential relaxed the lowest again. DFT relaxed 6 of the proposed structures.", "outcome": "No minimum was found in which it and the layer both stay whole, with no bond between them that would count as another species. In rev-vdW-DF2 the lowest of the starts that broke gave 3 O*.", "run_times": ["a search for a fragment's layers with the learned potential PET-MAD (141 atoms): 2,943 s on 16 vCPUs (AMD EPYC).", "anneals by molecular dynamics, and relaxations with a learned potential, and not DFT (85 atoms): 95 s on one shared H100.", "relaxations with a learned potential, and not DFT, 2 runs (85 to 88 atoms): 1 to 4 s each on one shared H100.", "rev-vdW-DF2 relaxation of a slab in our DFT code, 14 runs (85 to 88 atoms): 74 to 1,122 s each on 16 vCPUs (AMD EPYC, Intel Xeon).", "rev-vdW-DF2 single point on a slab in our DFT code, with a search for lower electronic states, 5 runs (85 to 88 atoms): 30 to 760 s each on 16 vCPUs (AMD EPYC, Intel Xeon).", "a search for a fragment's poses with the learned potential PET-MAD (67 atoms): 125 s on 16 vCPUs (AMD EPYC).", "a search for a fragment's poses among spectators with the learned potential PET-MAD (88 atoms): 1,097 s on 16 vCPUs (Intel Xeon).", "r²SCAN+rVV10 single point on a slab in our DFT code, with a search for lower electronic states, 3 runs (85 to 88 atoms): 137 to 597 s each on 16 vCPUs (AMD EPYC).", "optB88-vdW single point on a slab in our DFT code, with a search for lower electronic states, 3 runs (85 to 88 atoms): 50 to 689 s each on 16 vCPUs (AMD EPYC, Intel Xeon).", "RPBE single point on a slab in our DFT code, with a search for lower electronic states, 3 runs (85 to 88 atoms): 41 to 487 s each on 16 vCPUs (AMD EPYC, Intel Xeon).", "rev-vdW-DF2 relaxation with a molecule's height held in our DFT code, with the learned potential PET-MAD choosing the steps, 2 runs (88 atoms): 172 to 394 s each on 16 vCPUs (AMD EPYC, Intel Xeon)."]}